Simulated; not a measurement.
{"formula": "ZnMnScS4", "space_group": "Imma", "property": "electric field gradients and quadrupole couplings", "method": {"name": "r²SCAN", "program": "dft", "known_error": "In our tests on 74 crystals, none a known magnet or with a U, 83 quadrupole couplings lay typically 10% from the measured ones, but small ones can be far off, and in four salts with nearly degenerate d orbitals Fe's Mössbauer splittings were mostly 1.6 to 3 times too large."}, "notes": ["The gradients are for atoms at rest. Vzz is the tensor's principal value of largest size. A coupling is the size of eQVzz/h, for the isotope's tabulated quadrupole moment Q (Stone, IAEA, INDC(NDS)-0833, 2021). A site's number counts its element's sites in the structure's order.", "The gradients are those of the magnetic state, whose order, uneven filling of the orbitals or slight distortion can give a site a gradient or an asymmetry that the structure's symmetry forbids. Where it makes a site's atoms differ, the largest is given. An NQR line leaves out the hyperfine field of that order, which would split it.", "The remaining notes are on the crystal's structure and ground state.", "Without a U, r²SCAN can turn an insulating sulfide or selenide with moments into a metal, as r²SCAN did GaV₄S₈ in our tests, though most such metals had no gap in HSE06 either.", "r²SCAN can give a metal moments that are too large, or that the real one lacks, and can choose the wrong order."], "caution": "Some of these results are doubtful; see the notes after them.", "values": {"sites": {"Zn": {"Vzz_1e21_V_per_m2": -1.28, "asymmetry": 0.24, "isotope": "67Zn", "quadrupole_coupling_size_MHz": 3.79, "highest_NQR_line_MHz": 1.12}, "Mn": {"Vzz_1e21_V_per_m2": 1.6, "asymmetry": 0.19, "isotope": "55Mn", "quadrupole_coupling_size_MHz": 12.8, "highest_NQR_line_MHz": 3.81}, "Sc": {"Vzz_1e21_V_per_m2": 0.63, "asymmetry": 0.96, "Vzz_axis": "at 89° to its shortest bond (to S)", "isotope": "45Sc", "quadrupole_coupling_size_MHz": 3.35, "highest_NQR_line_MHz": 0.646}, "S1": {"Vzz_1e21_V_per_m2": 6.97, "asymmetry": 0.77, "isotope": "33S", "quadrupole_coupling_size_MHz": 11.7, "highest_NQR_line_MHz": 6.4}, "S2": {"Vzz_1e21_V_per_m2": -7.29, "asymmetry": 0.17, "isotope": "33S", "quadrupole_coupling_size_MHz": 12.2, "highest_NQR_line_MHz": 6.15}}}, "structure": {"cell": {"a": 7.368, "b": 7.365, "c": 10.079}, "sites": [["Zn", "4e", 0, 0.25, 0.6268], ["Mn", "4a", 0, 0, 0], ["Sc", "4c", 0.25, 0.25, 0.25], ["S", "8h", 0, 0.0089, 0.239], ["S", "8i", 0.2316, 0.25, 0.9976]], "relaxed_in": "r²SCAN", "starting_structure": "a calculated one from the Alexandria database"}, "ground_state": {"method": "r²SCAN", "program": "dft", "energy_above_hull_meV_per_atom": 50, "magnetic_order": "ferromagnetic"}, "notes_on_the_results": {"notes": ["At Zn, Mn, S1 and S2, a coarser mesh of k-points may change the gradient by up to a quarter, or by 0.04 × 10²¹ V/m² where it is small.", "Where the asymmetry is near 1, Vzz's sign and axis say little."]}, "run_times": {"this_property": ["r²SCAN single point with electric field gradients, 2 runs (14 atoms, spin-polarised): 34 s (7×7×7 k-mesh) and 59 s (9×9×9 k-mesh) on 16 vCPUs (AMD EPYC)."]}}